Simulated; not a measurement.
{"formula": "NaUO2F2", "space_group": "P2_1/c", "property": "band gap", "method": {"name": "HSE06, without phonons or spin–orbit coupling", "program": "dft", "known_error": "We have no test on such magnets, and in our tests on four magnetic dioxides of actinides HSE06 missed the measured gap by 0.3 eV on average."}, "notes": ["Spin–orbit coupling, which is left out, splits a partly filled f shell, and may change this gap markedly.", "The remaining notes are on the crystal's structure and ground state.", "The ground state's moments on uranium are the spins alone, without the orbital moments that spin–orbit coupling brings. The real moments on uranium, and their order, may be quite different, or they may vanish.", "r²SCAN+U can choose the wrong magnetic order, or give one to a crystal that really has none."], "structure": {"cell": {"a": 8.136, "b": 5.701, "c": 7.957, "beta": 100.6}, "sites": [["Na", "4e", 0.1625, 0.2365, 0.3525], ["U", "4e", 0.3334, 0.7405, 0.187], ["O", "4e", 0.3176, 0.6264, 0.9316], ["O", "4e", 0.4371, 0.0771, 0.7972], ["F", "4e", 0.0939, 0.5681, 0.1869], ["F", "4e", 0.1917, 0.0534, 0.0957]], "relaxed_in": "r²SCAN+U (U = 1 eV on uranium)", "starting_structure": "a guess, made by putting other elements into another crystal's structure, and relaxing or resizing it with learned potentials"}, "values": {"band_gap_eV": 3.93, "gap_type": "direct", "valence_top_at": "Γ", "conduction_bottom_at": "Γ", "least_direct_gap_eV": 3.93, "band_gap_with_spin_orbit_eV": null, "sizes_of_the_largest_moments_within_atomic_spheres_μB": {"U": 0.89}}, "ground_state": {"method": "r²SCAN+U", "program": "dft", "energy_above_hull_meV_per_atom": 7, "band_gap_eV": 2.54, "band_gap_with_spin_orbit_eV": 2.17, "magnetic_order": "antiferromagnetic"}, "notes_on_the_results": {"notes": ["HSE06 with spin–orbit coupling isn't set up here for magnets. The change that the coupling makes in r²SCAN+U would leave a gap of 3.55 eV, but what it does to this partly filled shell there needn't hold in HSE06."]}, "run_times": {"this_property": ["HSE06 single point with band energies, 2 runs (24 atoms, 24 k-points, bands at 7 k-points, spin-polarised): 5.3 to 9.5 min each on 16 vCPUs.", "PBEsol+U single point, 2 runs (24 atoms, 8 k-points, spin-polarised): 42 to 47 s each on 4 vCPUs (Intel Xeon).", "PBEsol+U search for the lowest filling of the orbitals (24 atoms, 8 k-points, spin-polarised, light settings): 1.8 min on 4 vCPUs (Intel Xeon).", "Together these used 4.2 vCPU-hours."]}}